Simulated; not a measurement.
{"formula": "Sc2Cu2In", "space_group": "P4/mbm", "property": "phonon-limited electrical resistivity", "method": {"name": "An attempt at harmonic phonons and their coupling to the electrons by linear response in r²SCAN, without spin–orbit coupling", "program": "dft", "known_error": "In our tests, several metals that have been made had an imaginary phonon in PBEsol, and of the 48 that didn't, three had one in r²SCAN."}, "structure": {"cell": {"a": 7.209, "c": 3.444}, "sites": [["Sc", "4g", 0.1681, 0.6681, 0], ["Cu", "4h", 0.377, 0.877, 0.5], ["In", "2b", 0, 0, 0.5]], "relaxed_in": "r²SCAN", "starting_structure": "a calculated one from the Materials Project"}, "values": {"resistivity_300K_microohm_cm": null}, "ground_state": {"method": "r²SCAN", "program": "dft", "energy_above_hull_meV_per_atom": 0, "magnetic_order": "none"}, "notes_on_the_results": {"notes": ["No value is given. In r²SCAN it has an imaginary harmonic phonon, of 5.4i meV at q = (0, 0, 0.5) in the reciprocal axes of the cell that is given. The crystal may distort, or be held by its atoms' own motion, or the functional may be wrong. In that phonon, Cu has 74% of the atoms' mean square displacement and Sc 26%. That displacement is 74% along c and 26% in the plane of a and b. Of the mean square motion between Cu and its nearest neighbours (Sc and Cu), 4% is along the bonds and the rest across them. The run stops at the first phonon past about 2.5i meV, so any that it hadn't reached may be more strongly imaginary."]}, "run_times": {"this_property": ["r²SCAN single point, 2 runs (10 atoms): 8 s (72 k-points) and 17 s (504 k-points) on 4 vCPUs (AMD EPYC).", "r²SCAN relaxation (10 atoms, 275 k-points, 2 steps): 7 s on 16 vCPUs (AMD EPYC).", "r²SCAN DFPT electron–phonon coupling with its ground state, Boltzmann resistivity and Eliashberg equations, stopped early after an imaginary phonon (10 atoms, 216 k-points, 8-point q-mesh): 19 min on 60 vCPUs (AMD EPYC).", "Together these used 20 vCPU-hours."]}}